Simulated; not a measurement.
{"formula": "V6IrPt", "space_group": "Pm-3", "property": "orbital make-up of the electronic states", "method": {"name": "r²SCAN, with Löwdin's projections of the states", "program": "our DFT code", "known_error": "In our tests on 61 crystals, our DFT code and VASP agreed within 0.05 eV on a centre and 1 point on a share nine times in ten, but another choice of orbitals often changes a share by 10 to 60% of itself, and typically moves a centre by 0.1 eV, or by 0.3 for an early metal's d and 0.7 for a metal's p."}, "notes": ["Our DFT code projects the states on free atoms' orbitals, made orthogonal by Löwdin's method, and our own script averages over energy, so counts and shares are approximate.", "A shell's centre is the mean energy of the middle 80% of its filled states, over all its element's atoms, and its marks are the means around their 10% and 90% points. Its count includes its share of the bonds, so a formally empty shell has one too.", "Energies are from the Fermi level, and states are counted down to −12 eV, or −17 for V 3d. A shell may have gaps between its marks, so its centre is a mean and needn't be a level. Weight in a distant band can pull a mark far out, and the centre too.", "Densities of states are of both spins, and are converged to about 5%, except beside narrow peaks and in dips. Those at the Fermi level are averaged over about 0.1 eV, so beside a steep edge they take in its tail.", "The rest of the states lies in shells that aren't named, such as most elements' outer s, or in no orbital, as between the atoms. Most metals' empty p shells aren't projected on, so their neighbours' counts and shares take in part of that weight.", "These states are calculated without spin–orbit coupling, which would split Ir 5d and Pt 5d."], "structure": {"cell": {"a": 4.769}, "sites": [["V", "6f", 0.2482, 0, 0.5], ["Ir", "1a", 0, 0, 0], ["Pt", "1b", 0.5, 0.5, 0.5]], "relaxed_in": "r²SCAN", "starting_structure": "a calculated one from the Open Quantum Materials Database"}, "values": {"filled_shells": {"V 3d": {"electrons_per_atom": 4.0, "centre_eV": -2.0, "lower_mark_eV": -4.9, "upper_mark_eV": -0.6}, "Ir 5d": {"electrons_per_atom": 7.8, "centre_eV": -4.11, "lower_mark_eV": -5.1, "upper_mark_eV": -2.2}, "Pt 5d": {"electrons_per_atom": 8.7, "centre_eV": -5.04, "lower_mark_eV": -5.6, "upper_mark_eV": -3.2}}, "states_at_the_fermi_level_per_eV_per_atom": 0.99, "mean_states_per_eV_per_atom_in_ranges_from_the_fermi_level": {"−1.5 to 0 eV": 0.96, "−0.3 to 0 eV": 0.57, "0 to 0.3 eV": 1.38, "0 to 1.5 eV": 1.19}, "shares_at_the_fermi_level_percent": {"V 3d": 83, "Pt 5d": 6, "Ir 5d": 4, "the rest": 7}, "states_at_the_fermi_level_per_eV_per_atom_of_its_element": {"V 3d": 1.1, "Ir 5d": 0.31, "Pt 5d": 0.47}}, "ground_state": {"method": "r²SCAN", "program": "our DFT code", "energy_above_hull_meV_per_atom": 4, "magnetic_order": "none"}, "notes_on_the_results": {"notes": ["Within 1.5 eV of the Fermi level the density of states, per eV and atom and averaged over about 0.1 eV, is highest (1.75) at the lower end of that range. Within 1.5 eV of the Fermi level it is lowest (0.44) at −0.30 eV."]}, "run_times": {"this_property": ["Our DFT code, r²SCAN single point with density of states (8 atoms, 8×8×8 k-mesh, 14×14×14 k-mesh for the density of states): 31 s on 4 vCPUs (AMD EPYC)."]}}